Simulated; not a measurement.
{"formula": "Rb2PdCl6", "space_group": "Fm-3m", "property": "refractive index and optical absorption", "method": {"name": "r²SCAN+rVV10 by independent particles, moved to HSE06's gap, without excitons, local fields, phonons or spin–orbit coupling", "program": "dft", "known_error": "In our tests on 54 crystals with direct gaps over 1.2 eV, it missed the refractive index measured below the gap by 3% on average, while Abbe numbers were about a quarter too high, and absorption near the edge was often only half the measured."}, "notes": ["The onsets share the error of HSE06's gap. We have no test on such crystals, and in our tests on nine compounds of Pd, Pt or Ir without moments, none an oxide, fluoride or chloride, HSE06 missed the measured gap by 0.3 eV on average, either way.", "The remaining notes are on the crystal's structure and ground state.", "In our tests on compounds of Rh, Ir, Pd, Pt or Au with oxygen or a halogen, the gap in r²SCAN+rVV10 was typically 30 to 50% narrower than HSE06's, which may itself be too wide."], "caution": "Some of these results are doubtful; see the notes after them.", "structure": {"cell": {"a": 9.789}, "sites": [["Rb", "8c", 0.25, 0.25, 0.25], ["Pd", "4a", 0, 0, 0], ["Cl", "24e", 0.238, 0, 0]], "relaxed_in": "r²SCAN+rVV10", "starting_structure": "a calculated one from the Materials Project"}, "values": {"refractive_index_at_long_wavelengths": 2.05, "electronic_permittivity": 4.22, "refractive_index_at_589_nm": 2.24, "abbe_number": null, "onset_of_direct_absorption_at_1_per_μm_eV": 2.82, "onset_above_band_gap_eV": 0.56, "onset_of_direct_absorption_at_10_per_μm_eV": 2.97, "direct_absorption_at_589_nm_per_μm": 0, "efficiency_of_an_ideal_solar_cell_0.5_μm_thick_by_direct_absorption_percent": 6.2}, "ground_state": {"method": "r²SCAN+rVV10", "program": "dft", "energy_above_hull_meV_per_atom": 0, "magnetic_order": "none"}, "notes_on_the_results": {"notes": ["Every transition is moved up by 0.95 eV, which makes the least direct gap 2.29 eV, as in HSE06. The band gap in HSE06 is 2.27 eV, and without phonons nothing is absorbed between the two.", "The transition across r²SCAN+rVV10's least direct gap, at X, is forbidden or nearly so: its Kane energy 2|p|²/m is under 0.01 eV. The first transition at that point whose mean Kane energy is 1 eV or more lies 2.20 eV higher.", "Direct absorption that is under 1 per μm, but can still matter in a thick piece, begins at the least direct gap of 2.29 eV.", "Up to 9 eV, the mean ε₂, smoothed, has peaks of 6.2 at 3.4 eV and 6.0 at 5.1 eV.", "The index rises by 0.2351 from 656 to 486 nm, for an Abbe number of 5.3, which doesn't count, since the crystal absorbs at or near those wavelengths.", "Sunlight (AM1.5G) offers 9.5 mA/cm² above the band gap of 2.27 eV, of which a film 500 nm thick on a mirror, with no reflection at its front, absorbs 3.5. With only the radiative loss of a perfect absorber with that gap, a film's efficiency would be 6.2%."]}, "run_times": {"this_property": ["HSE06 single point (9 atoms, 4×4×4 k-mesh): 11 s on 16 vCPUs (AMD EPYC).", "r²SCAN+rVV10 single point with independent-particle optics, 2 runs (9 atoms, 4×4×4 k-mesh): 11 s (1 k-point for the optics, 20 empty bands) and 40 s (48 empty bands) on 4 vCPUs (AMD EPYC).", "Together these used 6.3 vCPU-minutes."]}}